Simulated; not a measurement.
{"formula": "CoSn3(PO4)4", "space_group": "Pm", "property": "Bader charges", "method": {"name": "r²SCAN+U (U = 2.3 eV on Co), with Bader's analysis of the density", "program": "our DFT code", "known_error": "In our tests on over 100 crystals, our DFT code's and VASP's mean charges of an element differed by 0.01 e in the median, and by about 0.3 e at most, in perchlorates, where our DFT code's match a calculation with all the electrons."}, "notes": ["Sites are numbered by element in the order of the structure's list, and are given only where an element's atoms differ by 0.05 e or more.", "A Bader charge is not an oxidation state: in a salt it's usually smaller, and in an alloy it also counts how the atoms share the space.", "Our own script averages the atoms' charges, and gives any maximum of the density on a bond between two like atoms of a non-metal or metalloid to those atoms.", "The values leave out spin–orbit coupling.", "The remaining notes are on the crystal's structure and ground state.", "In our tests on oxides, the gap in r²SCAN with a U missed measured ones by 0.5 eV on average, and was about as often too wide as too narrow.", "r²SCAN+U can choose the wrong magnetic order, or give one to a crystal that really has none."], "structure": {"cell": {"a": 4.999, "b": 6.038, "c": 10.146, "beta": 89.97}, "sites": [["Co", "1a", 0.0371, 0, -0.0019], ["Sn", "1a", 0.3701, 0, 0.4882], ["Sn", "1b", 0.5318, 0.5, 0.0586], ["Sn", "1b", 0.8734, 0.5, 0.5595], ["P", "1a", 0.5638, 0, 0.1834], ["P", "1a", 0.7811, 0, 0.6816], ["P", "1b", 0.0988, 0.5, 0.8825], ["P", "1b", 0.3521, 0.5, 0.3494], ["O", "1a", 0.0559, 0, 0.613], ["O", "1a", 0.2672, 0, 0.1623], ["O", "1a", 0.6305, 0, 0.3329], ["O", "1a", 0.8108, 0, 0.8279], ["O", "1b", 0.156, 0.5, 0.7387], ["O", "1b", 0.2609, 0.5, 0.2048], ["O", "1b", 0.6508, 0.5, 0.3572], ["O", "1b", 0.7947, 0.5, 0.9092], ["O", "2c", 0.24, 0.3016, 0.9553], ["O", "2c", 0.2209, 0.296, 0.4199], ["O", "2c", 0.6055, 0.1929, 0.6214], ["O", "2c", 0.7092, 0.2011, 0.1152]], "relaxed_in": "r²SCAN+U (U = 2.3 eV on Co)", "starting_structure": "a calculated one from the Materials Project"}, "values": {"mean_charges_e": {"Co": 1.52, "Sn": 2.33, "P": 3.86, "O": -1.5}, "charges_of_unlike_sites_e": {"Sn1": 2.7, "Sn2": 2.68, "Sn3": 1.61, "O1": -1.53, "O2": -1.53, "O3": -1.48, "O4": -1.53, "O5": -1.53, "O6": -1.46, "O7": -1.54, "O8": -1.49, "O9": -1.49, "O10": -1.49, "O11": -1.48, "O12": -1.48}, "mean_basin_volumes_Å3": {"Co": 10.4, "Sn": 12.9, "P": 2.8, "O": 15.3}}, "ground_state": {"method": "r²SCAN+U", "program": "our DFT code", "energy_above_hull_meV_per_atom": 108, "magnetic_order": "antiferromagnetic"}, "run_times": {"this_property": ["Our DFT code, r²SCAN+U single point with Bader charges (48 atoms, 64 k-points, spin-polarised): 1.9 min on 16 vCPUs (AMD EPYC)."]}}